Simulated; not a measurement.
{"formula": "CsCdBr3", "space_group": "P6_3/mmc", "property": "point defect", "of": {"defect": "Pr on Cd's site"}, "method": {"name": "r²SCAN+rVV10 supercell at one k-point, searched from several starting structures in PBEsol, corrected for its size, and set against HSE06's band edges, with the 4f electrons of Pr held in the core, as many as Pr³⁺ has", "program": "VASP 6.6.1, with our DFT code for the band edges and the permittivity, and pydefect 0.10.1 for the correction", "known_error": "This sort of defect wasn't checked systematically, but donors' levels deeper than 0.1 eV were 0.4 eV from measured ones on average, and anion vacancies' 0.6 eV; any level at which the 4f shell of Pr gains or loses an electron is missing, and so is any charge that needs one; formation energies were 0.5 eV off for Schottky and Frenkel pairs, nearly all in halides, and a like calculation of neutral oxygen vacancies was 0.8 eV off."}, "notes": ["Charges from +1 to −1 were calculated, in a supercell of 50 atoms whose images lie 10.1 Å apart. There, at one mean-value k-point, away from Γ, VASP relaxed eleven defect structures with PBEsol, and then, with r²SCAN+rVV10, the best at each charge that the defect held. A relaxation stops, often at its first step in the second functional, once it is predicted to gain under 4 meV more in the first or 8 meV in the second, and that gain is counted. One that runs out of steps may have up to 50 meV left. The size correction (after Kumagai and Oba) uses a static permittivity of 6.8 to 10.9 by axis.", "The 4f electrons of Pr are held in the core, so any band edge, level or trapping that they would bring is left out.", "The remaining notes are on the crystal's structure and ground state.", "The gap of a halide in r²SCAN+rVV10 is typically 25 to 35% too narrow, by our tests."], "caution": "Some of these results are doubtful; see the notes after them.", "structure": {"cell": {"a": 7.637, "c": 6.656}, "sites": [["Cs", "2c", "1/3", "2/3", 0.25], ["Cd", "2a", 0, 0, 0], ["Br", "6h", 0.8321, 0.6642, 0.25]], "relaxed_in": "r²SCAN+rVV10", "starting_structure": "a measured one from the Crystallography Open Database"}, "values": {"host_band_gap_eV": 4.12, "stable_charges": [1, 0, -1], "transition_levels": [{"charges": "+1/0", "above_valence_band_eV": 3.26, "below_conduction_band_eV": 0.86}, {"charges": "0/-1", "above_valence_band_eV": 3.26, "below_conduction_band_eV": 0.86}], "formation_energy_with_fermi_level_at_valence_band_top_eV": {"+1": -1.89, "0": 1.37, "-1": 4.63}, "formation_energy_with_fermi_level_in_mid_gap_eV": 0.17, "growth_for_these_energies": {"favours_the_defect": "most", "chemical_potentials_from_elements_at_0_K_eV": {"Pr": -3.96, "Cd": 0.0}, "in_equilibrium_with": ["elemental Cd", "solid PrBr₃ from the Materials Project", "solid Cs₂PrBr₅ (structure by analogy)"]}, "unpaired_electrons_outside_4f_shells": {"+1": 0, "0": 1, "-1": 0}, "capture_of_a_carrier": {"charge_before": 0, "captures": "hole", "zero_phonon_line_eV": 3.26, "relaxation_energy_eV": 1.25, "mean_phonon_energy_meV": 15, "huang_rhys_factor": 85.7, "classical_barrier_to_nonradiative_capture_eV": 0.81, "emission_peak_if_radiative_eV": 2.01, "emission_width_at_300_K_eV": 0.61}}, "ground_state": {"method": "r²SCAN+rVV10", "program": "our DFT code", "energy_above_hull_meV_per_atom": 0, "magnetic_order": "none"}, "notes_on_the_results": {"notes": ["Aligned by the mean electrostatic potential, HSE06's valence-band top lies 0.41 eV below r²SCAN+rVV10's, and its conduction-band bottom 0.19 eV above r²SCAN+rVV10's, whose gap is 3.51 eV with the supercell's settings. Unless it is said below, a deep level stays put while those edges move, so its depth changes by that edge's shift.", "At a charge of +1, it has 6 Br at 2.88 Å and 2 Cd at 3.46 Å, where Cd had 6 Br at 2.78 Å and 2 Cd at 3.33 Å. At a charge of 0, with one unpaired electron and 62% of the atoms' spin on one Cd and one Pr, it has 6 Br at 2.87 to 3.00 Å and 1 Cd at 3.15 Å, where Cd had 6 Br at 2.78 Å and 2 Cd at 3.33 Å (of which 1 Cd is now 3.58 Å away). At a charge of −1, it has 6 Br at 2.86 to 3.09 Å and 1 Cd at 3.05 Å, where Cd had 6 Br at 2.78 Å and 2 Cd at 3.33 Å (of which 1 Cd is now 3.65 Å away), and 3 Br atoms have moved 0.7 Å off their sites.", "At a charge of 0 the defect can capture a hole from the valence-band top, which frees 3.26 eV. The atoms then move, by 7.9 amu^½ Å in mass-weighted distance, and give 1.25 eV to phonons, so the emission peaks at 2.01 eV. Of that relaxation, 0.25 eV is the correction for the cell's size, mostly for the ions' polarisation beyond it. The motion and its forces are only those within the cell. By the forces that set off that motion, the phonons' mean energy is 15 meV, and so the Huang–Rhys factor is 86. That makes the band 0.32 eV wide at half its height in the cold, and 0.61 eV at 300 K. The two states' parabolas cross 0.81 eV up, which is the classical barrier to capture without light. Any error in HSE06's gap passes into these energies. Stiff modes rule the phonons' mean energy, so the Huang–Rhys factor is a lower bound. This isn't the light of a transition within Pr's own d or f shells, which wasn't calculated. The hole is taken from its band's edge, though by this method it first traps itself in this crystal, by 0.40 eV, which would lower the zero-phonon line by as much. In our tests in GaN, this method's emission peaks were 0.15 to 0.9 eV too low.", "Br₂ is taken as no richer than at 1000 K and 1 bar, and all else is at 0 K. With the Fermi level less than 1.89 eV above the valence-band top its energy is below zero, so it would form until it had pushed the Fermi level back.", "The charge 0 is stable by only 0.01 eV, which is within this method's error, so it may not be stable at all. Only the nearest neighbours are listed, so longer bonds may be left out. HSE06 often makes so wide a gap too narrow, by a few tenths of an eV or, in the widest, by over 2 eV, so levels may lie further from one edge or both than is given, and one just inside the true gap may be missed. The edges' error also passes into the formation energies of charged states, and of those with a shallow or localised carrier.", "The remaining notes are on the crystal's structure and ground state.", "The crystal's relaxation began in space group P6_3mc with 10 atoms in the primitive cell, and ended within 0.03 Å of the higher symmetry of space group P6_3/mmc."]}, "run_times": {"this_property": ["Our DFT code, r²SCAN single point, 2 runs (10 atoms): 8 s (36 k-points) and 14 s (150 k-points) on 4 vCPUs (AMD EPYC).", "Our DFT code, r²SCAN single point with band energies, 2 runs (10 atoms, 36 k-points): 10 s (bands at 8 k-points) and 17 s (bands at 40 k-points) on 4 vCPUs (AMD EPYC).", "Our DFT code, HSE06 single point with band energies (10 atoms, 3×3×3 k-mesh, bands at 1 k-point): 64 s on 16 vCPUs (Intel Xeon).", "Our DFT code, r²SCAN single point with band energies (10 atoms, 80 k-points, bands at 4 k-points): 14 s on 4 vCPUs (Intel Xeon 6975P-C).", "Our DFT code, r²SCAN DFPT Γ-point phonons, permittivity and Born charges with their ground state (10 atoms, 36 k-points, further k-points of its own for the field's response): 2.8 min on 4 vCPUs (Intel Xeon Platinum 8175M).", "pydefect, finite-size charge corrections, 12 runs: 2 to 3 s each on 4 vCPUs (AMD EPYC), summing to 27 s.", "Its runs, timed or not, include those on the perfect crystal, and any on an element, but not those behind its hull of competing phases."]}}